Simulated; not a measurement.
{"formula": "PbMn3(BO3)4", "space_group": "R32", "property": "Bader charges", "method": {"name": "r²SCAN+U (U = 1.7 eV on Mn), with Bader's analysis of the density", "program": "our DFT code", "known_error": "In our tests on over 100 crystals, our DFT code's and VASP's mean charges of an element differed by 0.01 e in the median, and by about 0.3 e at most, in perchlorates, where our DFT code's match a calculation with all the electrons."}, "notes": ["A Bader charge is not an oxidation state: in a salt it's usually smaller, and in an alloy it also counts how the atoms share the space.", "Our own script averages the atoms' charges, and gives any maximum of the density on a bond between two like atoms of a non-metal or metalloid to those atoms.", "Electrons between the atoms, as in an electride, count as an atom's unless the density has a maximum there.", "The values leave out spin–orbit coupling.", "The remaining notes are on the crystal's structure and ground state.", "r²SCAN+U can choose the wrong magnetic order, or give one to a crystal that really has none."], "caution": "The crystal's structure or ground state is in some doubt; see the notes after the results.", "structure": {"cell": {"a": 9.564, "c": 7.689}, "sites": [["Pb", "3a", 0, 0, 0], ["Mn", "9d", 0.5506, 0, 0], ["B", "3b", 0, 0, 0.5], ["B", "9e", 0.4442, 0, 0.5], ["O", "9e", 0.5906, 0, 0.5], ["O", "9e", 0.8558, 0, 0.5], ["O", "18f", 0.0268, 0.2177, 0.1983]], "relaxed_in": "r²SCAN+U (U = 1.7 eV on Mn)", "starting_structure": "a calculated one from the Alexandria database"}, "values": {"mean_charges_e": {"Pb": 1.53, "Mn": 1.96, "B": 2.42, "O": -1.42}, "mean_basin_volumes_Å3": {"Pb": 18.6, "Mn": 7.6, "B": 1.5, "O": 13.0}}, "ground_state": {"method": "r²SCAN+U", "program": "our DFT code", "energy_above_hull_meV_per_atom": 64, "magnetic_order": "ferromagnetic", "kind_of_order_is_decided_in_this_method": false}, "notes_on_the_results": {"notes": ["The remaining notes are on the crystal's structure and ground state.", "The magnetic order is undecided, since the lowest states are too close to rank with confidence.", "The crystal comes out as a metal with its U, which suits insulators: a U favours moments, and an order of charges or orbitals that would open a gap can be missed."]}, "run_times": {"this_property": ["Our DFT code, r²SCAN+U single point with Bader charges (20 atoms, 8×8×8 k-mesh, spin-polarised): 1.8 min on 16 vCPUs (Intel Xeon)."]}}